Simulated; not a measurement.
{"formula": "AgInTe2", "space_group": "I-42d", "property": "Pockels effect", "method": {"name": "r²SCAN perturbation theory for χ⁽²⁾, the Raman tensors and the Born charges, and r²SCAN+rVV10 finite displacements for the vibrations at Γ, in a clamped cell at 0 K and at low optical frequency", "program": "The DFT code, with our own scripts for combining those by Veithen, Gonze and Ghosez's formula", "known_error": "The error of these figures isn't known, since our tests against measurement counted no such run."}, "notes": ["The values leave out spin–orbit coupling.", "The remaining notes are on the crystal's structure and ground state.", "r²SCAN+rVV10 puts Cu's and Ag's filled d levels too high, so such a compound's gap is typically 0.6 to 1.1 eV too narrow, and can close.", "With spin–orbit coupling a gap in r²SCAN+rVV10 is usually too narrow, so it needn't be nearer the real one than the gap without."], "caution": "Some of these results are doubtful; see the notes after them.", "structure": {"cell": {"a": 6.481, "c": 12.74}, "sites": [["Ag", "4a", 0, 0, 0], ["In", "4b", 0, 0, 0.5], ["Te", "8d", 0.2459, 0.25, 0.125]], "relaxed_in": "r²SCAN+rVV10", "starting_structure": "a measured one from the Crystallography Open Database"}, "values": {"largest_r_pm_per_V": null, "largest_n3r_pm_per_V": null, "largest_n3r_over_the_permittivity_along_the_field_pm_per_V": null}, "ground_state": {"method": "r²SCAN+rVV10", "program": "dft", "energy_above_hull_meV_per_atom": 0, "magnetic_order": "none"}, "notes_on_the_results": {"notes": ["This run failed a check, so its figures are only in these notes, as calculated, and aren't given as values. In r²SCAN+rVV10 the least direct gap is only 0.56 eV, which is too small for us to rely on a response of third order. The program's own bound on the numerical error of its third-order response, in r²SCAN, stayed over a quarter of the largest entry on the meshes that were tried. The response to a field didn't converge with the k-points. The DFT code puts the error of ε∞ at 2.4.", "The electrons' response keeps r²SCAN's own gap, which is about 0.6 eV on its k-mesh, though a mesh can miss the band edges. The cell is clamped, as above its acoustic resonances, so the part that a piezoelectric strain adds is left out.", "r in pm/V, with its electrons' and its ions' parts in brackets, and x, y and z along a, b and c: r₄₁ = −8.46 (−7.69, −0.77), r₆₃ = −8.01 (−7.59, −0.42), and symmetry gives the rest.", "The largest coefficient for any polarisation of the light and direction of the field is 9.60 pm/V, for light polarised at θ = 53° from z and φ = 45° from x, and a field at θ = 57° from z and φ = 45° from x. The clamped permittivity along that field is 12.1.", "Of that coefficient, taken as positive, the electrons give +8.83 pm/V and the ions +0.77. The ions' largest parts come from the vibrations at 134 cm⁻¹ (+0.54 pm/V, with its kinetic energy 59% on Te and 39% on Ag), 131 cm⁻¹ (+0.49 pm/V, with 55% on Te and 39% on Ag) and 167 cm⁻¹ (−0.28 pm/V, with 58% on Te and 41% on In).", "The electrons' refractive index n at low frequency is 3.118 for light polarised across c and 3.099 along it. A field E changes the refractive index n by −n³rE/2.", "The product n³r reaches 289 pm/V, for about the same light and field as r.", "The ratio of n³r to the clamped permittivity along the field reaches 23.9 pm/V, for about the same light and field as r.", "The k-points, the basis and the real-space grids leave an error of up to about 227% of the largest entry of χ⁽²⁾ or of the Raman tensors. That is the program's own bound, whose part from the k-points was 2 to 25 times the true error in our tests."]}, "run_times": {"this_property": ["r²SCAN DFPT Raman tensors and χ⁽²⁾ with their ground state, 2 runs (8 atoms, 8×8×8 k-mesh for the field's response in a reduced basis): 14 min (4×4×4 k-mesh) and 26 min (5×5×5 k-mesh) on 16 vCPUs (AMD EPYC).", "r²SCAN+rVV10 finite-difference Γ-point phonons with their ground state (8 atoms, 147 k-points): 3.4 min on 16 vCPUs (AMD EPYC).", "r²SCAN DFPT permittivity and Born charges with their ground state, 2 runs (8 atoms): 5.5 min (147 k-points, 320-point k-mesh for the field's response in a reduced basis) and 19 min (600 k-points, 1,920-point k-mesh for the field's response in a reduced basis) on 16 vCPUs (Intel Xeon).", "Together these used 18 vCPU-hours."]}}